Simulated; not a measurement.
{"formula": "PrPt4In", "space_group": "F-43m", "property": "Bader charges", "method": {"name": "r²SCAN, with Bader's analysis of the density", "program": "our DFT code", "known_error": "In our tests on ten compounds of lanthanides with 4f in the core, our DFT code's charge on the lanthanide was 0.03 to 0.08 e higher than VASP's, and no other element's differed by more."}, "notes": ["A Bader charge is not an oxidation state: in a salt it's usually smaller, and in an alloy it also counts how the atoms share the space.", "Our own script averages the atoms' charges, and gives any maximum of the density on a bond between two like atoms of a non-metal or metalloid to those atoms.", "Electrons between the atoms, as in an electride, count as an atom's unless the density has a maximum there.", "The values leave out spin–orbit coupling.", "The remaining notes are on the crystal's structure and ground state.", "Pr is calculated as trivalent, with its 4f electrons held in the core, so their moment and levels are left out. Its PAW file is pslibrary's, regenerated with an added f projector that was set by agreement with VASP.", "The ground state's values with spin–orbit coupling are our DFT code's without it, plus the changes that VASP finds in r²SCAN, since our DFT code can't add it with our PAW files that hold 4f electrons in the core."], "values": {"mean_charges_e": {"Pr": 1.7, "Pt": -0.59, "In": 0.68}, "mean_basin_volumes_Å3": {"Pr": 17.9, "Pt": 19.2, "In": 18.2}}, "structure": {"cell": {"a": 7.674}, "sites": [["Pr", "4a", 0, 0, 0], ["Pt", "16e", 0.6243, 0.6243, 0.6243], ["In", "4c", 0.25, 0.25, 0.25]], "relaxed_in": "r²SCAN", "starting_structure": "a calculated one from the Materials Project"}, "ground_state": {"method": "r²SCAN", "program": "our DFT code", "energy_above_hull_meV_per_atom": 0, "magnetic_order_without_4f_moments": "none"}, "run_times": {"this_property": ["Our DFT code, r²SCAN single point with Bader charges (6 atoms, 9×9×9 k-mesh): 17 s on 4 vCPUs (AMD EPYC)."]}}